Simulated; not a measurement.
{"formula": "CaB2C6", "space_group": "Fmm2", "property": "electric field gradients and quadrupole couplings", "method": {"name": "r²SCAN", "program": "dft", "known_error": "In our tests on 74 crystals, 83 quadrupole couplings of various elements lay typically 10% from the measured ones, and within 25% four times in five, though small ones can be far off."}, "notes": ["The gradients are for atoms at rest. Vzz is the tensor's principal value of largest size. A coupling is the size of eQVzz/h, for the isotope's tabulated quadrupole moment Q (Stone, IAEA, INDC(NDS)-0833, 2021). A site's number counts its element's sites in the structure's order."], "caution": "Some of these results are doubtful; see the notes after them.", "structure": {"cell": {"a": 5.145, "b": 8.849, "c": 9.01}, "sites": [["Ca", "4a", 0, 0, 0], ["B", "8c", 0, 0.2422, 0.336], ["C", "8b", 0.25, 0.25, 0.0841], ["C", "8b", 0.25, 0.25, 0.4234], ["C", "8c", 0, 0.2483, 0.1648]], "relaxed_in": "r²SCAN", "starting_structure": "a calculated one from the Materials Project"}, "values": {"sites": {"Ca": {"Vzz_1e21_V_per_m2": -4.52, "asymmetry": 0.18, "isotope": "43Ca", "quadrupole_coupling_size_MHz": 4.45, "highest_NQR_line_MHz": 0.951}, "B": {"Vzz_1e21_V_per_m2": 3.31, "asymmetry": 0.08, "Vzz_axis": "along b", "isotope": "11B", "quadrupole_coupling_size_MHz": 3.25, "highest_NQR_line_MHz": 1.63}, "C1": {"Vzz_1e21_V_per_m2": 3.23, "asymmetry": 0.23}, "C2": {"Vzz_1e21_V_per_m2": 3.98, "asymmetry": 0.98}, "C3": {"Vzz_1e21_V_per_m2": -2.82, "asymmetry": 0.62}}}, "ground_state": {"method": "r²SCAN", "program": "dft", "energy_above_hull_meV_per_atom": 42, "magnetic_order": "none"}, "notes_on_the_results": {"notes": ["Among the atoms of B, Vzz lies along 2 different directions.", "By Löwdin's projections, B's p orbital along the axis of Vzz holds 0.61 electrons, and the two across it 0.83 each on average. These counts move charge from anions to cations, so they compare only between sites with like neighbours, and to about 0.03 electron. In our tests such counts followed large changes of a gradient, but not always those of about 10%.", "Where the asymmetry is near 1, Vzz's sign and axis say little.", "The remaining notes are on the crystal's structure and ground state.", "At its size, the gap in r²SCAN is typically 20 to 40% too narrow, by our tests, and can be under half the real one."]}, "run_times": {"this_property": ["r²SCAN single point with electric field gradients (9 atoms, 360 k-points): 10 s on 4 vCPUs (AMD EPYC).", "r²SCAN single point (9 atoms, 360 k-points): 12 s on 4 vCPUs (AMD EPYC).", "Together these used 88 vCPU-seconds."]}}